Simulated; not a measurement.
{"formula": "MgZnTe2", "space_group": "I-42d", "property": "band gap under pressure", "method": {"name": "r²SCAN+rVV10, from cells of slightly less and more volume with the shape and atoms relaxed, at 0 K", "program": "dft", "known_error": "In our tests of r²SCAN on nine mostly stiff crystals without moments, the gap's dE/d ln V was on average 1.0 eV from the measured one and its dE/dP 7 meV per GPa, though a soft crystal's error per GPa can be many times that."}, "notes": ["The slopes leave out spin–orbit coupling, which can change them.", "The remaining notes are on the crystal's structure and ground state.", "The gap in r²SCAN+rVV10 is typically 20 to 30% too narrow, by our tests.", "With spin–orbit coupling a gap in r²SCAN+rVV10 is usually too narrow, so it needn't be nearer the real one than the gap without."], "structure": {"cell": {"a": 6.289, "c": 12.42}, "sites": [["Mg", "4a", 0, 0, 0], ["Zn", "4b", 0, 0, 0.5], ["Te", "8d", 0.2686, 0.25, 0.125]], "relaxed_in": "r²SCAN+rVV10", "starting_structure": "a calculated one from the Alexandria database"}, "values": {"gap_slope_with_pressure_meV_per_GPa": 110, "gap_slope_with_log_volume_eV": -4.94, "least_direct_gap_slope_with_log_volume_eV": -4.94, "hydrostatic_bulk_modulus_GPa": 44.8}, "ground_state": {"method": "r²SCAN+rVV10", "program": "dft", "energy_above_hull_meV_per_atom": 16, "band_gap_eV": 2.44, "band_gap_with_spin_orbit_eV": 2.18, "magnetic_order": "none"}, "notes_on_the_results": {"notes": ["With 2% less and more volume (steps of 0.02 in ln V), and the shape and atoms relaxed, the pressure changes by +0.93 and −0.86 GPa, which is a bulk modulus of 44.8 GPa. Each 1% of volume changes a by 0.32% and c by 0.35%.", "The r²SCAN+rVV10 gap changes by +100 meV when squeezed and by −98 meV when stretched, so dE/d ln V is −4.94 eV and dE/dP is 110.1 meV per GPa.", "The gap stays direct, so the least direct gap has nearly the same slope."]}, "run_times": {"this_property": ["r²SCAN+rVV10 relaxation in a fixed cell, 5 runs (8 atoms, 147 k-points): from 5 s (1 step) to 8 s (2 steps) on 16 vCPUs, summing to 34 s.", "r²SCAN+rVV10 single point with band energies, 3 runs (8 atoms, 36 k-points, bands at 31 k-points): 13 to 14 s each on 4 vCPUs (AMD EPYC), summing to 40 s.", "Together these used 12 vCPU-minutes."]}}